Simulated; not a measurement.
{"formula": "CaPt4Ge12", "space_group": "Im-3", "property": "electric field gradients and quadrupole couplings", "method": {"name": "r²SCAN", "program": "dft", "known_error": "These runs use's own PAW data, which differ from the ground state's."}, "notes": ["The gradients are for atoms at rest. Vzz is the tensor's principal value of largest size. A coupling is the size of eQVzz/h, for the isotope's tabulated quadrupole moment Q (Stone, IAEA, INDC(NDS)-0833, 2021).", "Spin–orbit coupling is left out, which can move the gradients at and beside Pt. In our tests it moved some heavy elements' by next to nothing, and Bi's in Bi₂Se₃ by over half.", "We haven't compared a gradient at Pt with measurement, so the known error doesn't cover it."], "caution": "Some of these results are doubtful; see the notes after them.", "structure": {"cell": {"a": 8.658}, "sites": [["Ca", "2a", 0, 0, 0], ["Pt", "8c", 0.25, 0.25, 0.25], ["Ge", "24g", 0, 0.1493, 0.3535]], "relaxed_in": "r²SCAN", "starting_structure": "a calculated one from the Alexandria database"}, "values": {"sites": {"Ca": {"Vzz_1e21_V_per_m2": 0.0}, "Pt": {"Vzz_1e21_V_per_m2": 6.3, "asymmetry": 0.0, "Vzz_axis": "along ⟨111⟩"}, "Ge": {"Vzz_1e21_V_per_m2": 4.08, "asymmetry": 0.61, "isotope": "73Ge", "quadrupole_coupling_size_MHz": 19.3, "highest_NQR_line_MHz": 3.12}}}, "ground_state": {"method": "r²SCAN", "program": "dft", "energy_above_hull_meV_per_atom": 45, "magnetic_order": "none"}, "notes_on_the_results": {"notes": ["At Pt, a coarser mesh of k-points changes the gradient by 15%.", "Among the atoms of Pt, Vzz lies along 4 different directions.", "By Löwdin's projections in the DFT code, Pt's d orbitals hold 8.92 electrons, and dxy + dx²−y² − (dxz + dyz)/2 − dz² is −0.07, with z along the axis of Vzz. These counts move charge from anions to cations, so they compare only between sites with like neighbours, and to about 0.03 electron. A positive imbalance makes Vzz more positive, but uneven p orbitals, which aren't counted, often outweigh it.", "The gradient at Pt is what is left of large parts that cancel.", "At Ge, a coarser mesh of k-points may change the gradient by up to a quarter, or by 0.04 × 10²¹ V/m² where it is small."]}, "run_times": {"this_property": ["r²SCAN single point with electric field gradients (17 atoms, 9×9×9 k-mesh): 54 s on 4 vCPUs (Intel Xeon).", "r²SCAN single point with electric field gradients on a coarser k-mesh as a check (17 atoms, 256 k-points): 48 s on 4 vCPUs (Intel Xeon).", "r²SCAN single point (17 atoms, 256 k-points): 19 s on 4 vCPUs (AMD EPYC).", "Together these used 8.1 vCPU-minutes."]}}